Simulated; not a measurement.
{"material": "amorphous Sb₃₉Ge₁₇Te₄₄", "nominal_atomic_percent": {"Ge": 17.0, "Sb": 39.0, "Te": 44.0}, "how_its_cells_were_made": "A learned potential (a NEP) cooled 6 melts of about 100 atoms (starting temperature 1200 K) at 0.7 to 2.1 K/ps, under 0.3 GPa, and another, PET-MAD, annealed them. VASP, in r²SCAN+rVV10 without spin, then relaxed each glass's atoms and volume at 0 K. The melts were cooled under a load, which was chosen to bring six trial glasses near their measured densities. So fast a quench leaves more disorder than a real glass has, and the composition may really crystallise or unmix.", "cell": "Number 2 of 4. One cell's values scatter about the glass's.", "atoms_in_the_cell": {"Ge": 17, "Sb": 40, "Te": 45}, "structure": {"method": "A learned potential's quench, last relaxed in r²SCAN+rVV10 by our DFT code.", "cubic_cell_side_angstrom": 14.984, "positions_angstrom": {"Ge": [[4.96, 0.79, 14.56], [6.98, 12.5, 5.31], [6.26, 9.46, 6.27], [3.14, 9.26, 5.15], [4.03, 0.08, 3.08], [5.99, 14.1, 12.95], [13.8, 12.65, 8.58], [4.14, 5.6, 7.93], [6.01, 12.03, 1.42], [13.08, 9.89, 3.8], [10.02, 5.38, 6.54], [3.94, 8.0, 1.65], [5.79, 7.41, 10.79], [3.19, 12.94, 6.19], [8.55, 13.84, 3.75], [8.39, 9.99, 7.68], [2.41, 11.16, 1.66]], "Sb": [[14.55, 0.63, 11.55], [13.38, 3.27, 10.9], [0.6, 2.08, 5.32], [10.2, 12.5, 2.09], [1.6, 6.92, 11.69], [0.06, 11.72, 3.74], [1.86, 2.96, 0.3], [2.04, 13.82, 11.33], [14.08, 10.49, 12.19], [12.05, 4.15, 5.35], [0.52, 0.6, 1.17], [2.44, 4.09, 4.38], [5.35, 0.31, 8.52], [12.18, 9.68, 1.24], [9.11, 4.61, 12.84], [10.0, 1.8, 9.47], [10.41, 2.93, 3.28], [12.4, 6.35, 3.49], [13.18, 13.54, 4.97], [10.38, 6.71, 8.83], [8.35, 4.14, 9.98], [12.54, 3.19, 14.94], [6.3, 2.35, 11.02], [13.58, 14.7, 14.1], [10.11, 11.89, 10.8], [7.66, 4.11, 6.55], [9.82, 13.93, 14.47], [13.91, 2.35, 2.91], [3.97, 2.7, 2.33], [13.15, 7.14, 14.94], [9.65, 8.34, 1.4], [8.28, 1.37, 7.19], [6.89, 2.96, 13.88], [0.06, 4.88, 7.37], [9.35, 8.87, 13.55], [6.39, 12.72, 9.49], [10.79, 8.9, 6.98], [13.12, 5.93, 9.34], [8.85, 1.5, 0.47], [6.03, 5.27, 0.92]], "Te": [[11.53, 7.33, 12.58], [8.21, 9.75, 10.34], [12.46, 14.12, 10.43], [10.71, 5.2, 0.88], [7.06, 6.81, 13.58], [4.64, 11.03, 7.85], [12.12, 10.58, 9.28], [14.66, 8.19, 9.97], [0.62, 8.63, 13.9], [7.51, 12.26, 14.06], [1.69, 8.46, 2.93], [7.77, 3.79, 3.76], [1.02, 3.73, 9.78], [1.1, 10.86, 6.21], [6.92, 0.14, 2.14], [10.92, 2.16, 12.86], [9.41, 7.35, 4.91], [7.94, 14.91, 11.32], [5.81, 7.13, 3.2], [3.46, 6.04, 14.95], [6.26, 7.21, 7.89], [0.26, 12.37, 14.1], [4.41, 5.03, 10.53], [11.27, 11.42, 5.06], [12.35, 2.47, 8.1], [3.1, 1.87, 12.95], [8.64, 12.7, 7.47], [4.11, 3.33, 6.64], [11.18, 11.24, 13.35], [4.49, 12.2, 11.89], [3.5, 8.84, 10.91], [3.41, 13.8, 0.77], [4.5, 10.02, 0.07], [8.01, 10.42, 2.57], [14.43, 4.57, 13.34], [1.63, 14.62, 4.28], [0.92, 11.53, 10.04], [10.14, 0.62, 5.12], [13.79, 7.93, 5.4], [4.1, 11.51, 3.82], [2.54, 14.76, 8.56], [12.37, 14.45, 2.41], [5.45, 14.78, 5.67], [2.04, 6.97, 7.27], [14.81, 5.04, 2.35]]}}, "density": {"method": "The volume that VASP's r²SCAN+rVV10 gave after the learned potential's quench.", "known_error": "It was about 4% under the measured density in 32 chalcogenide glasses and films.", "g_per_cm3": 5.85}, "thermal_conductivity": {"method": "Calculated by the harmonic theory of Allen and Feldman, in r²SCAN+rVV10 without spin, by our plane-wave PAW DFT code. That relaxed the cell's atoms again at its volume, to 0.003 eV/Å, and found its force constants by perturbation theory, at 300 eV and Γ. They were interpolated to 4×4×4 wavevectors. The long-ranged forces of the Born charges are left out in this cell, where the filled and empty levels at that k-point, which may be a defect's, lie within 0.5 eV, and the levels there are smeared by 0.05 eV. A mode's diffusivity sums its couplings to the others by the heat flux, and we gave that sum's delta function a Gaussian's standard deviation of 0.29 meV, which is four spacings of the lower half of the modes. The modes have Bose–Einstein statistics, and the structure is frozen at every temperature. Anharmonicity, the long free paths of sound waves, any electrons' heat and a film's interfaces are left out.", "known_error": "It usually reads low, and it failed its check on changes. For about 35 chalcogenide glasses and films at room temperature, it gave a median of about 0.75 of the measured value, and 0.6 to 1.15 for eight in ten. Most bulk selenides read about 0.7, as did Ge₂Sb₂Te₅, the best-measured film, while one laboratory's films and two Te-rich glasses mostly read high. It followed the changes among bulk Ge–Ga–Se glasses, but among like tellurides it did worse than assuming none. Other temperatures are unchecked, and many such glasses soften or crystallise below 600 K.", "at_300_k_w_per_m_k": 0.158, "along_x_y_and_z_at_300_k_w_per_m_k": [0.151, 0.169, 0.155], "by_temperature_w_per_m_k": {"100 K": 0.148, "150 K": 0.154, "200 K": 0.157, "250 K": 0.158, "300 K": 0.158, "400 K": 0.159, "500 K": 0.159, "600 K": 0.16}}, "notes_on_the_results": {"remarks": ["3 of the 6 melts showed Bragg peaks at first, and ended amorphous only when cooled again, faster.", "2 of the 6 melts ended with crystallites or stacked layers, and are left out."]}, "run_times": ["r²SCAN+rVV10 relaxation, perturbation theory and Allen–Feldman sums in our DFT code (102 atoms): 2,425 s on 16 vCPUs (AMD EPYC)."]}